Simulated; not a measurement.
{"formula": "Co5PtS8", "space_group": "F-43m", "property": "electric field gradients and quadrupole couplings", "method": {"name": "r²SCAN", "program": "dft", "known_error": "In our tests on 74 crystals, none a known magnet or with a U, 83 quadrupole couplings lay typically 10% from the measured ones, but small ones can be far off, and in four salts with nearly degenerate d orbitals Fe's Mössbauer splittings were mostly 1.6 to 3 times too large."}, "notes": ["The gradients are for atoms at rest. Vzz is the tensor's principal value of largest size. A coupling is the size of eQVzz/h, for the isotope's tabulated quadrupole moment Q (Stone, IAEA, INDC(NDS)-0833, 2021). A site's number counts its element's sites in the structure's order.", "Spin–orbit coupling is left out, which can move the gradients at and beside Pt. In our tests it moved some heavy elements' by next to nothing, and Bi's in Bi₂Se₃ by over half.", "The gradients are those of the magnetic state, whose order, uneven filling of the orbitals or slight distortion can give a site a gradient or an asymmetry that the structure's symmetry forbids. Where it makes a site's atoms differ, the largest is given. An NQR line leaves out the hyperfine field of that order, which would split it.", "The remaining notes are on the crystal's structure and ground state.", "Without a U, r²SCAN can turn an insulating sulfide or selenide with moments into a metal, as r²SCAN did GaV₄S₈ in our tests, though most such metals had no gap in HSE06 either.", "r²SCAN can give a metal moments that are too large, or that the real one lacks, and can choose the wrong order."], "caution": "Some of these results are doubtful; see the notes after them.", "structure": {"cell": {"a": 9.466}, "sites": [["Co", "4a", 0, 0, 0], ["Co", "16e", 0.625, 0.625, 0.625], ["Pt", "4c", 0.25, 0.25, 0.25], ["S", "16e", 0.3897, 0.3897, 0.3897], ["S", "16e", 0.8641, 0.8641, 0.8641]], "relaxed_in": "r²SCAN", "starting_structure": "a guess, made by putting other elements into another crystal's structure, and relaxing or resizing it with learned potentials"}, "values": {"sites": {"Co1": {"Vzz_1e21_V_per_m2": 0.0}, "Co2": {"Vzz_1e21_V_per_m2": -2.27, "asymmetry": 0.0, "Vzz_axis": "along ⟨111⟩", "isotope": "59Co", "quadrupole_coupling_size_MHz": 23.0, "highest_NQR_line_MHz": 4.93}, "Pt": {"Vzz_1e21_V_per_m2": 0.0}, "S1": {"Vzz_1e21_V_per_m2": 4.62, "asymmetry": 0.0, "isotope": "33S", "quadrupole_coupling_size_MHz": 7.74, "highest_NQR_line_MHz": 3.87}, "S2": {"Vzz_1e21_V_per_m2": 0.96, "asymmetry": 0.0, "isotope": "33S", "quadrupole_coupling_size_MHz": 1.6, "highest_NQR_line_MHz": 0.802}}}, "ground_state": {"method": "r²SCAN", "program": "dft", "energy_above_hull_meV_per_atom": 51, "magnetic_order": "ferromagnetic"}, "notes_on_the_results": {"notes": ["By Löwdin's projections, Co2's d orbitals hold 7.78 electrons, and dxy + dx²−y² − (dxz + dyz)/2 − dz² is −0.04, with z along the axis of Vzz. These counts move charge from anions to cations, so they compare only between sites with like neighbours, and to about 0.03 electron. A positive imbalance makes Vzz more positive, but uneven p orbitals, which aren't counted, often outweigh it.", "At S1 and S2, a coarser mesh of k-points may change the gradient by up to a quarter, or by 0.04 × 10²¹ V/m² where it is small."]}, "run_times": {"this_property": ["r²SCAN single point with electric field gradients (14 atoms, 1,024 k-points, spin-polarised): 31 s on 16 vCPUs (AMD EPYC).", "r²SCAN single point with electric field gradients (14 atoms, 432 k-points, spin-polarised): 64 s on 4 vCPUs (AMD EPYC).", "r²SCAN single point (14 atoms, 8×8×8 k-mesh, spin-polarised): 28 s on 16 vCPUs (AMD EPYC).", "Together these used 20 vCPU-minutes."]}}